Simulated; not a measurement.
{"material": "ZrO2 with Y on 6.25% of the cation sites, Ce on 3.12% of the cation sites and compensating vacancies on 1.56% of the O sites, stress-free", "series": ["Fluorite oxides with 2 Y on cation sites, 1 Ce on cation sites and 1 anion vacancy, in a cell of 32 formula units, stress-free: the host changes", "ZrO2 with 2 X on cation sites, 1 Ce on cation sites and 1 anion vacancy, in a cell of 32 formula units, stress-free: the element X changes", "ZrO2 with 2 Y on cation sites, 1 X on cation sites and 1 anion vacancy, in a cell of 32 formula units, stress-free: the element X changes", "ZrO2 with 2n Y on cation sites, n Ce on cation sites and n anion vacancies, in a cell of 32 formula units, stress-free: the number n changes"], "method": "Plane-wave PAW DFT in our DFT code, with static nuclei, in a neutral periodic cell of 32 formula units, Zr29Y2CeO63. Structures were searched with the learned potential PET-MAD, which also proposed the steps, and relaxed on r²SCAN+rVV10's forces at the k-point (¼, ¼, ¼). Values in r²SCAN, PBEsol and LDA are each relaxed again in that functional, on its own lattice, and HSE06's are single points on the r²SCAN+rVV10 structures. Energies, gaps and charges are taken on four k-points that include Γ, after a search for lower electronic states, which also tries spin in the main method, and in the others if the gap is narrow. A gap is between the last filled and the first empty level there, a defect's included. The smooth cutoff is centred at 570 eV, or 510 eV in HSE06. The cell's edges are free and its angles held, but for the monoclinic phase's own. The polar phase's long axis is a, its polar and spacer layers alternate along b, and its polar axis is c. Space groups are those of the pure oxides. Each phase was tested for a plateau by relaxing its atoms further, towards 0.001 eV/Å, and then its cell if they moved, and any fall of over 0.5 meV per formula unit was kept. The cations are in one fixed quasi-random arrangement. Coordinations are Hoppe's effective ones, with their weighted bond lengths. PET-MAD tried each compensating vacancy or guest anion on each site in turn, separately in each stress-free phase. The search for the tetragonal phase leans against forms in which Hf and Zr lose their eighth bond, and of two searches for a sevenfold phase, one that keeps it whole is preferred to one that half collapses. Two cells' levels are lined up by the mean electrostatic potential at their O atoms. There is no vibrational, surface or interface energy.", "known_errors": ["The checks against measurements give mean differences, for r²SCAN+rVV10 unless another method is named. Our marks were set beforehand. A value's is in brackets, and changes between compositions or stresses have to be within 50% of their size, with 80% going the right way.", "The polar phase's lattice constants, against measured ones of HfO2 with Ce, Y or Zr and of ZrO2: 0.6% off on 16 values (mark 1%). This met our marks.", "The HSE06 gap, against a film of Hf0.5Zr0.5O2: 6% too high on 1 value (mark 10%). This met our marks.", "The tetragonal phase's energy over the monoclinic's at 0 K, against the heats of that change in hot HfO2 and ZrO2: 28% too high on 2 values (mark 30%); the change is 98% off. This missed our marks.", "Whether the dopants with which one lab found a high remanent polarisation (Y, La, Sr, Ba, Nd, Sm and Er) favour polar over monoclinic HfO2, at 6.25%, more than those with a low one (Al, Ga, In, Mg, Co and Ni): 42 of 42 pairs go the right way. This met our marks. The order within either group wasn't tested.", "Which way HfO2's phases move with more Y, Sr, Ba, Mg or Ce, against experiment: 5 of 6 go the right way. This met our marks. The wrong one is Mg's.", "Other dopants weren't checked, nor the effects of vacancies or strain.", "VASP's r²SCAN+rVV10 differs by 6% on 23 energies (of 36 meV per formula unit on average).", "In undoped crystals, on 33 energies (of 47 meV per formula unit on average), the differences from the RPA are 6% for r²SCAN+rVV10, 33% for r²SCAN, 13% for PBEsol, 35% for LDA and 50% for HSE06.", "A doped cell's stress-free phases are searched twice, the second time harder. So a lower form may remain.", "Another quasi-random arrangement of the dopants changed 84 energies between phases by 24% on average, and 28 meV per formula unit at most."], "energy_over_the_polar_phase_meV_per_formula_unit": {"monoclinic (P2₁/c)": {"r²SCAN+rVV10": -15.7, "r²SCAN": -30.5, "PBEsol": -31.9, "LDA": -18.5, "HSE06": -41.9, "methods_agree_on_the_sign": "yes"}, "antipolar orthorhombic (Pbca)": {"r²SCAN+rVV10": -5.6, "r²SCAN": -3.4, "PBEsol": -4.4, "LDA": -4.3, "HSE06": -3.0, "methods_agree_on_the_sign": "yes"}, "tetragonal (P4₂/nmc)": {"r²SCAN+rVV10": -4.6, "r²SCAN": 1.9, "PBEsol": -5.5, "LDA": -25.1, "HSE06": 1.4, "methods_agree_on_the_sign": "too close to tell"}}, "lowest_of_these": {"r²SCAN+rVV10": "monoclinic", "r²SCAN": "monoclinic", "PBEsol": "monoclinic", "LDA": "tetragonal", "HSE06": "monoclinic"}, "r²SCAN+rVV10_over_the_polar_phase_in_two_other_quasi_random_arrangements_searched_once_meV_per_formula_unit": [{"monoclinic": -21.9, "antipolar": -6.1, "tetragonal": -12.3}, {"monoclinic": -11.7, "antipolar": 0.3, "tetragonal": -5.4}], "changes": {"from": "ZrO2, stress-free", "the monoclinic (P2₁/c) phase's energy over the polar phase's, in meV per formula unit": {"r²SCAN+rVV10": 18.5, "r²SCAN": 19.9, "PBEsol": 20.8, "LDA": 21.0, "HSE06": 20.8, "methods_agree_on_the_sign": "yes"}, "the antipolar orthorhombic (Pbca) phase's energy over the polar phase's, in meV per formula unit": {"r²SCAN+rVV10": 8.2, "r²SCAN": 6.6, "PBEsol": 6.8, "LDA": 8.9, "HSE06": 4.4, "methods_agree_on_the_sign": "yes"}, "the tetragonal (P4₂/nmc) phase's energy over the polar phase's, in meV per formula unit": {"r²SCAN+rVV10": -31.4, "r²SCAN": -28.5, "PBEsol": -31.5, "LDA": -35.2, "HSE06": -30.3, "methods_agree_on_the_sign": "yes"}, "the polar phase's gap, in eV": {"r²SCAN+rVV10": -2.35, "r²SCAN": -2.37, "PBEsol": -2.06, "LDA": -2.05, "HSE06": -1.94, "methods_agree_on_the_sign": "yes"}, "the polar phase's last filled and first empty levels, in eV": {"HSE06": [0.01, -1.92]}}, "phases": {"polar orthorhombic (Pca2₁)": {"search": "PET-MAD relaxed 91 starts, of which 91 kept this phase, and r²SCAN+rVV10 refined 18.", "r²SCAN+rVV10": {"a_b_c_A": [5.285, 5.089, 5.122], "volume_per_cation_site_A3": 34.44, "by_element": {"Y": {"coordination": 6.8, "bond_A": 2.282, "bader_charge_e": 2.25}, "Zr": {"coordination": 6.6, "bond_A": 2.144, "bader_charge_e": 2.69}, "Ce": {"coordination": 6.5, "bond_A": 2.27, "bader_charge_e": 2.37}, "O": {"coordination": 3.4, "bond_A": 2.152, "bader_charge_e": -1.35}}, "mean_anion_shifts_from_fluorite_A": {"tetragonal_along_a": 0.336, "polar_along_c": 0.259, "antipolar_along_c": 0.253}, "rms_shift_from_the_pure_phase_A": 0.12}, "r²SCAN": {"a_b_c_A": [5.3, 5.1, 5.136]}, "PBEsol": {"a_b_c_A": [5.269, 5.079, 5.11]}, "LDA": {"a_b_c_A": [5.223, 5.044, 5.071]}, "gap_eV": {"r²SCAN+rVV10": 2.05, "r²SCAN": 2.03, "PBEsol": 1.81, "LDA": 1.85, "HSE06": 3.58}, "lowest_sites_found": [{"what": "anion vacancy", "bonded_sites": ["Ce", "Zr", "Zr"], "nearest_dopant_A": 2.0}]}, "monoclinic (P2₁/c)": {"search": "PET-MAD relaxed 91 starts, of which 91 kept this phase, and r²SCAN+rVV10 refined 16.", "r²SCAN+rVV10": {"a_b_c_A": [5.31, 5.159, 5.246], "angles_deg": [90.0, 90.0, 98.7], "volume_per_cation_site_A3": 35.51, "by_element": {"Y": {"coordination": 6.7, "bond_A": 2.268, "bader_charge_e": 2.24}, "Zr": {"coordination": 6.6, "bond_A": 2.141, "bader_charge_e": 2.68}, "Ce": {"coordination": 5.9, "bond_A": 2.245, "bader_charge_e": 2.38}, "O": {"coordination": 3.4, "bond_A": 2.15, "bader_charge_e": -1.34}}}, "r²SCAN": {"a_b_c_A": [5.347, 5.182, 5.243], "angles_deg": [90.0, 90.0, 99.0]}, "PBEsol": {"a_b_c_A": [5.313, 5.158, 5.227], "angles_deg": [90.0, 90.0, 99.2]}, "LDA": {"a_b_c_A": [5.258, 5.114, 5.195], "angles_deg": [90.0, 90.0, 99.0]}, "gap_eV": {"r²SCAN+rVV10": 2.14, "r²SCAN": 2.09, "PBEsol": 1.86, "LDA": 1.9, "HSE06": 3.62}, "last_filled_and_first_empty_levels'_shifts_from_the_polar_phase_eV": {"HSE06": [0.01, 0.05]}, "lowest_sites_found": [{"what": "anion vacancy", "bonded_sites": ["Ce", "Zr", "Zr"], "nearest_dopant_A": 2.1}]}, "antipolar orthorhombic (Pbca)": {"search": "PET-MAD relaxed 91 starts, of which 91 kept this phase, and r²SCAN+rVV10 refined 18.", "r²SCAN+rVV10": {"a_b_c_A": [5.277, 5.07, 5.131], "volume_per_cation_site_A3": 34.32, "by_element": {"Y": {"coordination": 6.7, "bond_A": 2.28, "bader_charge_e": 2.25}, "Zr": {"coordination": 6.7, "bond_A": 2.146, "bader_charge_e": 2.68}, "Ce": {"coordination": 6.8, "bond_A": 2.285, "bader_charge_e": 2.4}, "O": {"coordination": 3.4, "bond_A": 2.153, "bader_charge_e": -1.34}}}, "r²SCAN": {"a_b_c_A": [5.287, 5.083, 5.145]}, "PBEsol": {"a_b_c_A": [5.264, 5.059, 5.118]}, "LDA": {"a_b_c_A": [5.224, 5.024, 5.078]}, "gap_eV": {"r²SCAN+rVV10": 2.37, "r²SCAN": 2.32, "PBEsol": 2.09, "LDA": 2.15, "HSE06": 3.91}, "last_filled_and_first_empty_levels'_shifts_from_the_polar_phase_eV": {"HSE06": [-0.1, 0.23]}, "lowest_sites_found": [{"what": "anion vacancy", "bonded_sites": ["Zr", "Zr", "Zr"], "nearest_dopant_A": 3.6}]}, "tetragonal (P4₂/nmc)": {"search": "PET-MAD relaxed 91 starts, of which 91 kept this phase, and r²SCAN+rVV10 refined 11.", "r²SCAN+rVV10": {"a_b_c_A": [5.182, 5.112, 5.12], "volume_per_cation_site_A3": 33.91, "by_element": {"Y": {"coordination": 7.8, "bond_A": 2.316, "bader_charge_e": 2.26}, "Zr": {"coordination": 6.7, "bond_A": 2.157, "bader_charge_e": 2.69}, "Ce": {"coordination": 7.8, "bond_A": 2.317, "bader_charge_e": 2.42}, "O": {"coordination": 3.4, "bond_A": 2.171, "bader_charge_e": -1.35}}, "rms_shift_from_the_pure_phase_A": 0.14, "share_of_Hf_and_Zr_with_eight_bonds_of_those_that_vacancies_allow": 0.99}, "r²SCAN": {"a_b_c_A": [5.207, 5.123, 5.131]}, "PBEsol": {"a_b_c_A": [5.159, 5.098, 5.108]}, "LDA": {"a_b_c_A": [5.098, 5.06, 5.07]}, "gap_eV": {"r²SCAN+rVV10": 2.57, "r²SCAN": 2.52, "PBEsol": 2.3, "LDA": 2.35, "HSE06": 4.07}, "last_filled_and_first_empty_levels'_shifts_from_the_polar_phase_eV": {"HSE06": [-0.15, 0.34]}, "lowest_sites_found": [{"what": "anion vacancy", "bonded_sites": ["Zr", "Zr", "Zr", "Zr"], "nearest_dopant_A": 4.0}]}, "non-polar orthorhombic (Pbcn)": {"search": "PET-MAD relaxed 147 starts, of which 0 kept this phase, and r²SCAN+rVV10 refined 2.", "not_found": "In r²SCAN+rVV10 it relaxed to a structure nearer to the tetragonal phase. It ended 0.12 Å rms from the pure tetragonal phase, with 0 atoms over 0.7 Å from its sites, and 8% of the way to the monoclinic phase. That end lies at +4.6 meV per formula unit from the polar phase."}}, "r²SCAN+rVV10_structure_of_the_polar_phase": {"cell_A": [[10.57, 0.0, 0.0], [0.0, 10.178, 0.0], [0.0, 0.0, 10.245]], "fractional_positions": {"Y": "0.0128 0.0058 0.0024; 0.5059 0.5041 0.5003", "Zr": "0.0139 0.0087 0.4982; 0.9813 0.2427 0.2504; 0.9822 0.2433 0.7493; 0.0158 0.5107 0.9978; 0.0092 0.5088 0.5052; 0.9847 0.7422 0.2501; 0.9829 0.7426 0.7499; 0.2360 0.0120 0.2517; 0.2324 0.0081 0.7458; 0.2596 0.2328 0.9828; 0.2645 0.2380 0.4988; 0.2354 0.5116 0.7485; 0.2667 0.7445 0.9986; 0.2619 0.7490 0.5060; 0.5166 0.0082 0.0021; 0.5158 0.0043 0.5037; 0.5048 0.2364 0.2568; 0.4873 0.2415 0.7521; 0.5162 0.5100 0.9940; 0.4877 0.7453 0.2499; 0.4854 0.7427 0.7496; 0.7403 0.0056 0.2501; 0.7357 0.0085 0.7517; 0.7661 0.2447 0.0007; 0.7661 0.2416 0.5006; 0.7312 0.5107 0.2486; 0.7334 0.5098 0.7482; 0.7672 0.7394 0.9962; 0.7624 0.7409 0.4994", "Ce": "0.2386 0.5054 0.2606", "O": "0.1434 0.1515 0.1274; 0.1160 0.1476 0.3745; 0.1328 0.1450 0.6223; 0.1211 0.1493 0.8674; 0.0733 0.4043 0.1755; 0.1700 0.4071 0.4444; 0.0670 0.4121 0.6875; 0.1882 0.4116 0.9363; 0.1314 0.6520 0.1240; 0.1104 0.6440 0.3801; 0.1322 0.6449 0.6266; 0.1163 0.6416 0.8740; 0.0719 0.9108 0.1954; 0.1862 0.9167 0.4332; 0.0676 0.9083 0.6751; 0.1876 0.9048 0.9193; 0.3872 0.1399 0.1251; 0.3722 0.1058 0.3763; 0.3850 0.1122 0.6240; 0.3667 0.1014 0.8730; 0.3930 0.3557 0.3730; 0.3251 0.3493 0.6638; 0.4263 0.3431 0.9260; 0.3891 0.6110 0.1240; 0.3603 0.6262 0.3763; 0.3766 0.6150 0.6308; 0.3664 0.6089 0.8758; 0.3236 0.8541 0.1705; 0.4340 0.8446 0.4284; 0.3219 0.8486 0.6759; 0.4375 0.8416 0.9287; 0.6416 0.1407 0.1276; 0.6188 0.1366 0.3802; 0.6365 0.1443 0.6286; 0.6125 0.1441 0.8797; 0.5575 0.4056 0.1669; 0.6689 0.3899 0.4093; 0.5724 0.4039 0.6852; 0.6826 0.4097 0.9274; 0.6349 0.6426 0.1227; 0.6174 0.6461 0.3705; 0.6337 0.6452 0.6262; 0.6177 0.6453 0.8734; 0.5683 0.9135 0.1808; 0.6839 0.9077 0.4286; 0.5676 0.9105 0.6806; 0.6829 0.9113 0.9316; 0.8822 0.1137 0.1318; 0.8664 0.1071 0.3776; 0.8854 0.1068 0.6254; 0.8601 0.1146 0.8723; 0.8181 0.3475 0.1758; 0.9274 0.3439 0.4260; 0.8208 0.3464 0.6714; 0.9355 0.3411 0.9297; 0.8850 0.6067 0.1248; 0.8617 0.6045 0.3756; 0.8816 0.6093 0.6264; 0.8660 0.6001 0.8746; 0.8210 0.8431 0.1733; 0.9319 0.8409 0.4289; 0.8163 0.8433 0.6775; 0.9280 0.8313 0.9217"}}, "run_times": ["one phase's search with PET-MAD, and its r²SCAN+rVV10 relaxations in our DFT code, 20 runs (95 atoms): 439 to 2,555 s each on 8 vCPUs (AMD EPYC, Intel Xeon).", "tighter r²SCAN+rVV10 relaxations of the phases in our DFT code, 12 runs (95 atoms): 50 to 190 s each on 8 vCPUs (AMD EPYC, Intel Xeon).", "r²SCAN+rVV10 single points in our DFT code, with a search for lower electronic states and Bader charges (95 atoms): 1,783 s on 8 vCPUs (AMD EPYC).", "the phases, bands and saddle relaxed again in r²SCAN, in our DFT code, with steps from PET-MAD (95 atoms): 3,864 s on 8 vCPUs (Intel Xeon).", "tighter r²SCAN relaxations of the phases in our DFT code (95 atoms): 395 s on 8 vCPUs (Intel Xeon).", "r²SCAN single points in our DFT code, with a search for lower electronic states (95 atoms): 750 s on 8 vCPUs (Intel Xeon).", "the phases, bands and saddle relaxed again in PBEsol, in our DFT code, with steps from PET-MAD (95 atoms): 1,041 s on 8 vCPUs (AMD EPYC).", "tighter PBEsol relaxations of the phases in our DFT code (95 atoms): 196 s on 8 vCPUs (AMD EPYC).", "PBEsol single points in our DFT code, with a search for lower electronic states (95 atoms): 469 s on 8 vCPUs (AMD EPYC).", "the phases, bands and saddle relaxed again in LDA, in our DFT code, with steps from PET-MAD (95 atoms): 1,986 s on 8 vCPUs (Intel Xeon).", "tighter LDA relaxations of the phases in our DFT code (95 atoms): 162 s on 8 vCPUs (AMD EPYC).", "LDA single points in our DFT code, with a search for lower electronic states (95 atoms): 574 s on 8 vCPUs (Intel Xeon).", "HSE06 single points in our DFT code, with a search for lower electronic states (95 atoms): 7,292 s on 16 vCPUs (Intel Xeon).", "r²SCAN+rVV10 single points in our DFT code, with a search for lower electronic states, 2 runs (95 atoms): 274 to 451 s each on 8 vCPUs (Intel Xeon)."]}